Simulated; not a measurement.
{"formula": "Ba3Ru2O9", "space_group": "R-3c", "property": "Mössbauer parameters", "of": {"nucleus": "99Ru"}, "method": {"name": "r²SCAN", "program": "dft", "known_error": "In our tests its isomer shifts missed 11 measured ones by 0.06 mm/s on average, of a range of 1.9."}, "notes": ["The parameters are for atoms at rest. Velocities are for the γ ray of 89.4 keV. The coupling is eQVzz, for the excited level's tabulated quadrupole moment Q of +231 mb (Stone, IAEA, INDC(NDS)-0833, 2021).", "The hyperfine field rests on the calculated magnetic order, leaves out its orbital and dipolar parts, which can be as large, and isn't given as a value. In our tests on two oxides, with parallel spins, it was 0.9 and 2.9 times the measured one.", "The isomer shift is against Ru metal, from the density at the nucleus by a straight line that is fitted to the measured shifts of 11 sites. Four of those are complex ions, which we calculated in salts of our own choice. We haven't compared this nucleus's calculated couplings with measured ones.", "The gradients are those of the magnetic state, whose order, uneven filling of the orbitals or slight distortion can give a site a gradient or an asymmetry that the structure's symmetry forbids.", "The gradient at Ru depends on how its open d shell is filled, which spin–orbit coupling, left out here, can change. In our tests on four salts of Fe with nearly degenerate d orbitals, the splittings were mostly 1.6 to 3 times too large.", "The remaining notes are on the crystal's structure and ground state.", "Without a U, r²SCAN can turn an insulating oxide or halide with moments into a metal.", "r²SCAN can give a metal moments that are too large, or that the real one lacks, and can choose the wrong order."], "caution": "The crystal's structure or ground state is in some doubt; see the notes after the results.", "structure": {"cell": {"a": 10.013, "c": 13.894}, "sites": [["Ba", "18e", 0.3329, 0, 0.25], ["Ru", "12c", 0, 0, 0.1476], ["O", "18e", 0.853, 0, 0.25], ["O", "36f", 0.0003, 0.1613, 0.4126]], "relaxed_in": "r²SCAN", "starting_structure": "a calculated one from the Alexandria database"}, "values": {"sites": {"Ru": {"isomer_shift_mm_per_s": 0.3, "quadrupole_coupling_mm_per_s": 0.22, "Vzz_1e21_V_per_m2": 2.79, "asymmetry": 0, "Vzz_axis": "along c", "contact_hyperfine_field_T": null}}}, "ground_state": {"method": "r²SCAN", "program": "dft", "energy_above_hull_meV_per_atom": 0, "magnetic_order": "ferromagnetic"}, "notes_on_the_results": {"notes": ["At Ru the calculation gives a contact hyperfine field of −31.8 T, counted as positive along the crystal's net spin moment.", "By Löwdin's projections, Ru's d orbitals hold 5.97 electrons, and dxy + dx²−y² − (dxz + dyz)/2 − dz² is −0.01, with z along the axis of Vzz. These counts move charge from anions to cations, so they compare only between sites with like neighbours, and to about 0.03 electron. A positive imbalance makes Vzz more positive, but uneven p orbitals, which aren't counted, often outweigh it.", "The remaining notes are on the crystal's structure and ground state.", "The Ru ions lie on a symmetry axis and, by a rough count from the net moment, may have their d level partly filled. Uniform strains that split it led to no clearly lower state, but no run started from a Jahn–Teller distortion that alternates from ion to ion. So r²SCAN could have missed a gap that needs such a distortion, or an order of the orbitals or charges.", "The ground state leaves out spin–orbit coupling, which is strong on Ru, and can change or remove the moments, and with them the order and any gap."]}, "run_times": {"this_property": ["r²SCAN single point with electric field gradients, 2 runs (28 atoms, spin-polarised): 26 s (128 k-points) and 39 s (250 k-points) on 16 vCPUs (AMD EPYC).", "r²SCAN single point (28 atoms, 256 k-points, spin-polarised): 40 s on 16 vCPUs (AMD EPYC).", "Together these used 28 vCPU-minutes."]}}